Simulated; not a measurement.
{"material": "amorphous Si₂N₂O", "defect": "Ru in place of Si", "method": "These results are calculated by density functional theory, in the hybrid HSE06 unless a key names another functional. The film is modelled by 6 periodic cells, with no surface, which were chosen from 32 for a low energy, a wide gap and few dangling bonds. First the learned potential PET-MAD-S 1.6 quenched 1 from the melt at about 60 K/ps, with springs to keep hot anions from pairing; learned NEP potentials quenched 5 from the melt at about 4 K/ps and a chosen density, with springs against gas molecules, and the learned PET-MAD-S 1.6 annealed those. r²SCAN then aged each by keeping whichever of over 100 local disturbances lowered it, and r²SCAN+rVV10 relaxed it to zero stress. Plain r²SCAN then relaxed its atoms once more. Each site is a random Si atom of a cell. The film only relaxes about the defect, and isn't melted or annealed with it, so an impurity that was there during growth may be bonded otherwise. Our plane-wave PAW DFT code relaxed each charge at fixed volume and spin, first in r²SCAN (500 eV) from distorted starts and from the neighbouring charges' structures, and then in HSE06 (450 eV) from the best of those, at the k-point (¼, ¼, ¼), with Γ too for the band edges. Spin–orbit coupling and zero-point motion are left out. Charged cells have Kumagai and Oba's correction, and vertical levels that of Gake et al., both in our own code, with the film's dielectric constants from perturbation theory in r²SCAN, at Γ in one to three of its cells.", "known_error": "In our tests, mostly on vacancies, H and main-group guests in oxides and nitrides, a site's thermodynamic level in HSE06 moved by 0.05 eV in VASP at the same structures (root mean square), by 0.2 in a cell four times as large, and by 0.2 with 60% more starts, which moved a mean of six sites by 0.1. Most hardly moved, and a few by 1 eV or more. Those starts moved HSE06's vertical levels by 0.4 eV, and formation energies in both HSE06 and r²SCAN by 0.2, apart from two sites in Si₃N₄. Where we compared them, HSE06's gaps of such cells lay from about 1.5 eV under measured ones (SiO₂ and AlN) to about 1 over (Nb₂O₅), so whether a level near an edge is in a real film's gap isn't settled.", "check_against_measurements": "We found no measured level of an identified defect in an amorphous nitride. In HSE06, eleven vertical levels in amorphous oxides were 0.9 eV from measured absorption, photoemission and detrapping energies (root mean square), which misses our bar of 0.6, though an absorption also has the attraction that these leave out. The error in a change was 1.2 eV, against 2.1 for predicting none. HSE06's thermodynamic levels in two silicate glasses failed against redox potentials in melts: under 80% of pairs were in order, and changes were worse than predicting none. A melt compensates each charge and these cells don't, and the errors follow the defect's charge, by about 1 eV for each unit.", "definitions": "A level is the Fermi level at which two relaxed charges are equal in energy, whatever barrier lies between them. A vertical level keeps the atoms of its first charge, and has no attraction between electron and hole. Each method's edges are its own highest filled and lowest empty levels of the same cell with nothing added. They can be tail states, and they and the film's own traps can lie on the miscoordinated atoms that a fast quench leaves. U is the level at which a charge gains an electron less that at which it loses one. It is given only at sites where every carrier is on or beside the defect, and the spin on the Ru changes in both steps with no bond between anions made or broken, so its mean needn't be the difference of the mean levels. A carrier counts as spread if under about half of it lies in a sphere of 15 atoms' volume. So small a cell can't hold a shallow, hydrogen-like state. A state with no unpaired electron is spin-restricted. Each method has its own state of each charge, which is the lowest that it found, except that one with a spread carrier has to be 0.7 eV lower to count, and one with a carrier trapped elsewhere 0.5 eV. Charges that weren't tried can be lower, as the film itself can trap further carriers. A bond is any contact within 0.45 Å of the covalent radii's sum that no third atom bridges at over 80°. Formation energies have the Fermi level at the method's own valence edge, and exchange atoms with hcp Ru and Si. They leave out what the glass itself gained, where undoing the defect shows a gain. If the Ru held all the change, its formal valence would be the charge plus 4. An atom's spin or share is that in its Voronoi cell.", "charges_tried": ["+2", "+1", "0", "−1", "−2"], "site": "1 of 6", "place_angstrom": [7.6, 1.76, 9.76], "bonds_of_the_Si_that_was_there_in_r2scan": "O at 1.63, N at 1.69, N at 1.72, N at 1.78 Å", "the_host_cells_atoms_by_number_of_bonds_in_r2scan": {"N": {"3": 44}, "O": {"2": 22}, "Si": {"4": 44}}, "structure_before_relaxing_made_from_the_r2scan_host": {"lattice_angstrom": [[11.022, -0.137, 0.061], [-0.137, 10.921, 0.035], [0.061, 0.035, 10.791]], "positions_angstrom": {"N1": [3.45, 0.89, 3.95], "N2": [7.99, 3.3, 9.17], "N3": [1.53, 9.65, 4.34], "N4": [6.12, 5.06, 7.89], "N5": [3.49, 0.44, 9.02], "N6": [10.26, 2.83, 3.14], "N7": [5.55, 7.4, 6.23], "N8": [6.37, 1.04, 4.39], "N9": [5.03, 4.61, 10.49], "N10": [3.64, 9.05, 10.58], "N11": [4.93, 0.68, 6.58], "N12": [4.88, 2.7, 8.5], "N13": [4.54, 2.79, 2.05], "N14": [6.62, 2.12, 0.44], "N15": [1.38, 8.79, 1.58], "N16": [0.16, 9.2, 6.72], "N17": [6.08, 4.74, 2.17], "N18": [4.64, 6.94, 9.14], "N19": [0.5, 1.02, 10.42], "N20": [4.67, 9.4, 4.94], "N21": [1.73, 7.89, 9.53], "N22": [10.86, 1.03, 7.78], "N23": [0.22, 6.28, 5.93], "N24": [6.95, 2.76, 6.6], "N25": [2.53, 2.38, 7.16], "N26": [7.3, 9.43, 4.46], "N27": [10.36, 9.59, 9.31], "N28": [8.84, 5.11, 7.34], "N29": [10.56, 7.89, 3.03], "N30": [3.05, 0.75, 0.91], "N31": [2.53, 7.8, 6.18], "N32": [8.3, 6.75, 2.13], "N33": [10.37, 7.36, 0.24], "N34": [9.1, 0.98, 10.05], "N35": [9.21, 7.87, 5.26], "N36": [0.75, 1.43, 5.12], "N37": [8.6, 5.72, 10.04], "N38": [2.05, 6.96, 3.7], "N39": [0.64, 3.85, 7.04], "N40": [9.26, 0.19, 4.24], "N41": [9.79, 4.44, 0.94], "N42": [3.1, 6.57, 0.95], "N43": [4.09, 9.12, 7.78], "N44": [10.11, 7.2, 8.21], "O45": [8.88, 10.09, 6.84], "O46": [9.87, 9.85, 1.2], "O47": [10.54, 3.34, 9.5], "O48": [2.37, 10.61, 6.56], "O49": [6.84, 0.93, 8.58], "O50": [6.06, 7.17, 3.55], "O51": [3.49, 4.93, 3.18], "O52": [5.25, 3.57, 4.64], "O53": [3.29, 4.76, 8.22], "O54": [2.64, 5.07, 5.75], "O55": [0.96, 5.16, 2.22], "O56": [7.74, 3.3, 3.99], "O57": [2.48, 2.73, 9.91], "O58": [1.22, 2.88, 1.32], "O59": [0.76, 0.7, 2.84], "O60": [7.61, 0.08, 2.02], "O61": [5.17, 0.2, 2.26], "O62": [9.73, 3.52, 5.61], "O63": [5.55, 10.76, 10.72], "O64": [5.86, 6.99, 0.84], "O65": [9.43, 5.41, 3.97], "O66": [7.38, 7.38, 8.23], "Si67": [5.92, 6.76, 7.84], "Si68": [9.25, 3.81, 4.11], "Si69": [10.39, 4.69, 6.56], "Si70": [5.65, 3.52, 0.91], "Si71": [5.9, 1.73, 7.52], "Si72": [6.59, 2.67, 4.93], "Si73": [6.59, 6.4, 2.18], "Si74": [6.31, 0.56, 1.16], "Si75": [4.82, 4.06, 3.15], "Si76": [1.79, 0.45, 4.12], "Si77": [10.37, 7.54, 6.53], "Si78": [-0.01, 8.1, 9.4], "Si79": [3.89, 10.71, 10.58], "Si80": [7.62, 0.06, 3.66], "Si81": [3.29, 2.1, 8.67], "Si82": [8.79, 9.6, 5.28], "Si83": [3.92, 1.23, 2.32], "Si84": [9.26, 6.14, 0.75], "Si85": [4.81, 4.37, 8.78], "Si86": [4.87, 0.24, 4.88], "Si87": [9.22, 4.12, 10.12], "Si88": [6.03, 8.3, 4.73], "Si89": [10.08, 10.69, 10.61], "Si90": [1.87, 6.44, 5.35], "Si91": [4.15, 8.36, 6.25], "Si92": [1.65, 9.28, 5.99], "Si93": [9.28, 7.0, 3.66], "Si94": [0.86, 2.12, 6.69], "Si95": [7.5, 4.04, 7.65], "Si96": [10.61, 1.26, 3.86], "Si97": [2.34, 4.12, 7.06], "Si98": [3.67, 10.72, 7.55], "Si99": [4.69, 6.29, 10.82], "Si100": [10.53, 1.73, 9.34], "Si101": [10.69, 8.48, 1.47], "Si102": [2.33, 8.04, 0.41], "Si103": [8.66, 6.42, 8.5], "Si104": [0.05, 3.86, 1.82], "Si105": [10.28, 10.24, 7.7], "Si106": [1.23, 8.39, 3.25], "Si107": [1.76, 1.75, 0.3], "Si108": [2.42, 5.86, 2.42], "Si109": [3.47, 8.23, 9.07], "Ru110": [7.6, 1.76, 9.76]}}, "gap_in_hse06_ev": 5.14, "gap_in_r2scan_ev": 4.16, "levels": [{"charges": "+2/+1", "above_valence_edge_in_hse06_ev": -0.4, "below_conduction_edge_in_hse06_ev": 5.54, "above_valence_edge_in_r2scan_ev": -0.64, "notes_on_hse06": ["Here it lies below the valence edge, so charge +2 is at best metastable."]}, {"charges": "+1/0", "above_valence_edge_in_hse06_ev": 1.19, "below_conduction_edge_in_hse06_ev": 3.95, "above_valence_edge_in_r2scan_ev": 0.78}, {"charges": "0/−1", "above_valence_edge_in_hse06_ev": 2.63, "below_conduction_edge_in_hse06_ev": 2.5, "above_valence_edge_in_r2scan_ev": 2.15}, {"charges": "−1/−2", "above_valence_edge_in_hse06_ev": 4.24, "below_conduction_edge_in_hse06_ev": 0.9, "above_valence_edge_in_r2scan_ev": 3.64}], "vertical_levels": [{"from_charge": "+2", "to_charge": "+1", "above_valence_edge_in_hse06_ev": 0.27, "below_conduction_edge_in_hse06_ev": 4.87}, {"from_charge": "+1", "to_charge": "0", "above_valence_edge_in_hse06_ev": 1.94, "below_conduction_edge_in_hse06_ev": 3.19}, {"from_charge": "0", "to_charge": "+1", "above_valence_edge_in_hse06_ev": 0.45, "below_conduction_edge_in_hse06_ev": 4.69}, {"from_charge": "0", "to_charge": "−1", "above_valence_edge_in_hse06_ev": 3.77, "below_conduction_edge_in_hse06_ev": 1.37}, {"from_charge": "−1", "to_charge": "0", "above_valence_edge_in_hse06_ev": 1.89, "below_conduction_edge_in_hse06_ev": 3.25}, {"from_charge": "−1", "to_charge": "−2", "above_valence_edge_in_hse06_ev": 5.07, "below_conduction_edge_in_hse06_ev": 0.06}, {"from_charge": "−2", "to_charge": "−1", "above_valence_edge_in_hse06_ev": 3.38, "below_conduction_edge_in_hse06_ev": 1.75}], "u_by_charge_in_hse06_ev": {"+1": 1.59, "0": 1.44, "−1": 1.6}, "states_in_hse06": [{"charge": "+2", "unpaired_electrons": 0, "carriers": "on or beside the defect", "formation_energy_in_r2scan_ev": 5.69, "correction_included_in_hse06_ev": 1.36, "bonds_of_the_added_Ru": "N at 1.79, O at 1.84, N at 1.84, N at 1.92, O at 2.36 Å", "other_minima": [{"uncorrected_energy_over_this_in_hse06_ev": 0.0, "unpaired_electrons": 2, "carriers": "some trapped elsewhere in the film"}], "unpaired_electrons_tried_in_either_method": [0, 2], "starts": {"HSE06": 2, "r²SCAN": 16}, "largest_force_ev_per_angstrom": 0.008, "relaxed_positions_of_atoms_that_moved_over_0.15_angstrom": {"N14": [6.61, 2.26, 0.6], "N34": [9.03, 0.91, 9.91], "O47": [10.38, 3.28, 9.39], "O49": [6.82, 0.69, 8.23], "O63": [5.65, 11.0, 10.64], "Si70": [5.56, 3.63, 0.97], "Si71": [5.86, 1.72, 7.38], "Ru110": [7.35, 1.62, 9.72]}}, {"charge": "+1", "unpaired_electrons": 1, "carriers": "on or beside the defect", "lowest_of_the_charges_tried_at_fermi_levels": "below 1.19 eV", "formation_energy_in_r2scan_ev": 5.05, "correction_included_in_hse06_ev": 0.42, "bonds_of_the_added_Ru": "O at 1.84, N at 1.85, N at 1.87, N at 1.93, O at 2.37 Å", "atoms_with_most_spin": [{"atom": "Ru110", "spin": 0.53}, {"atom": "N2", "spin": 0.33, "from_the_added_atom_angstrom": 1.9, "bonds": "Si at 1.79, Si at 1.82, Ru at 1.87 Å"}], "other_minima": [{"uncorrected_energy_over_this_in_hse06_ev": 0.69, "unpaired_electrons": 3}], "unpaired_electrons_tried_in_either_method": [1, 3], "starts": {"HSE06": 2, "r²SCAN": 11}, "largest_force_ev_per_angstrom": 0.027, "relaxed_positions_of_atoms_that_moved_over_0.15_angstrom": {"N11": [4.81, 0.73, 6.49], "N14": [6.58, 2.24, 0.6], "O49": [6.75, 0.67, 8.25], "O63": [5.64, 10.93, 10.69], "Ru110": [7.36, 1.54, 9.76]}}, {"charge": "0", "unpaired_electrons": 0, "carriers": "on or beside the defect", "lowest_of_the_charges_tried_at_fermi_levels": "above 1.19 eV and below 2.63 eV", "formation_energy_in_r2scan_ev": 5.83, "bonds_of_the_added_Ru": "O at 1.84, N at 1.86, N at 1.94, N at 1.98, O at 2.39 Å", "other_minima": [{"uncorrected_energy_over_this_in_hse06_ev": 0.04, "unpaired_electrons": 2}], "unpaired_electrons_tried_in_either_method": [0, 2, 4], "starts": {"HSE06": 2, "r²SCAN": 17}, "largest_force_ev_per_angstrom": 0.009, "relaxed_positions_of_atoms_that_moved_over_0.15_angstrom": {"N11": [4.8, 0.74, 6.49], "N14": [6.55, 2.23, 0.59], "O49": [6.68, 0.63, 8.28], "Ru110": [7.36, 1.44, 9.79]}}, {"charge": "−1", "unpaired_electrons": 1, "carriers": "on or beside the defect", "lowest_of_the_charges_tried_at_fermi_levels": "above 2.63 eV and below 4.24 eV", "formation_energy_in_r2scan_ev": 7.98, "correction_included_in_hse06_ev": 0.14, "bonds_of_the_added_Ru": "O at 1.95, N at 1.99, N at 2.00, N at 2.03, O at 2.27 Å", "atoms_with_most_spin": [{"atom": "Ru110", "spin": 0.73}], "other_minima": [{"uncorrected_energy_over_this_in_hse06_ev": 0.62, "unpaired_electrons": 3}], "unpaired_electrons_tried_in_either_method": [1, 3, 5], "starts": {"HSE06": 2, "r²SCAN": 16}, "largest_force_ev_per_angstrom": 0.022, "relaxed_positions_of_atoms_that_moved_over_0.15_angstrom": {"N11": [4.79, 0.76, 6.47], "N12": [5.02, 2.59, 8.59], "N13": [4.39, 2.89, 2.09], "N14": [6.61, 2.34, 0.72], "N17": [5.96, 4.83, 2.25], "O49": [6.83, 0.51, 8.1], "O63": [5.61, 10.93, 10.7], "Si70": [5.57, 3.62, 1.01], "Si71": [5.95, 1.63, 7.39], "Si74": [6.39, 0.73, 1.21], "Ru110": [7.18, 1.51, 9.74]}}, {"charge": "−2", "unpaired_electrons": 0, "carriers": "on or beside the defect", "lowest_of_the_charges_tried_at_fermi_levels": "above 4.24 eV", "formation_energy_in_r2scan_ev": 11.62, "correction_included_in_hse06_ev": 0.84, "bonds_of_the_added_Ru": "N at 2.02, O at 2.05, N at 2.09, N at 2.12, O at 2.21, N at 2.55 Å", "other_minima": [{"uncorrected_energy_over_this_in_hse06_ev": 0.43, "unpaired_electrons": 2}], "unpaired_electrons_tried_in_either_method": [0, 2, 4], "starts": {"HSE06": 2, "r²SCAN": 16}, "largest_force_ev_per_angstrom": 0.025, "relaxed_positions_of_atoms_that_moved_over_0.15_angstrom": {"N11": [4.78, 0.77, 6.48], "N12": [5.03, 2.56, 8.62], "N13": [4.36, 2.92, 2.08], "N14": [6.71, 2.43, 0.8], "N17": [5.92, 4.87, 2.27], "N34": [9.04, 0.86, 9.97], "O49": [6.89, 0.4, 8.01], "O51": [3.38, 5.0, 3.31], "O53": [3.4, 4.64, 8.25], "O61": [5.24, 0.35, 2.17], "O63": [5.56, 10.95, 10.67], "Si70": [5.59, 3.63, 1.03], "Si71": [6.01, 1.56, 7.42], "Si74": [6.46, 0.79, 1.13], "Si85": [4.92, 4.27, 8.83], "Si87": [9.1, 3.99, 10.14], "Ru110": [7.07, 1.51, 9.72]}}]}